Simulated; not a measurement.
{"formula": "RuAsP", "space_group": "Pmn2_1", "property": "Bader charges", "method": {"name": "r²SCAN, with Bader's analysis of the density", "program": "our DFT code", "known_error": "In our tests on over 100 crystals, our DFT code's and VASP's mean charges of an element differed by 0.01 e in the median, and by about 0.3 e at most, in perchlorates, where our DFT code's match a calculation with all the electrons."}, "notes": ["A Bader charge is not an oxidation state: in a salt it's usually smaller, and in an alloy it also counts how the atoms share the space.", "Our own script averages the atoms' charges, and gives any maximum of the density on a bond between two like atoms of a non-metal or metalloid to those atoms."], "caution": "The crystal's structure or ground state is in some doubt; see the notes after the results.", "structure": {"cell": {"a": 2.946, "b": 6.063, "c": 5.273}, "sites": [["Ru", "2a", 0, 0.236, 0], ["As", "2a", 0, 0.6229, 0.1542], ["P", "2a", 0, 0.8838, 0.8204]], "relaxed_in": "r²SCAN", "starting_structure": "a calculated one from the Open Quantum Materials Database"}, "values": {"mean_charges_e": {"Ru": 0.11, "As": 0.0, "P": -0.11}, "mean_basin_volumes_Å3": {"Ru": 14.8, "As": 16.9, "P": 15.3}}, "ground_state": {"method": "r²SCAN", "program": "our DFT code", "energy_above_hull_meV_per_atom": 6, "magnetic_order": "none"}, "notes_on_the_results": {"notes": ["The remaining notes are on the crystal's structure and ground state.", "In r²SCAN, a gap as narrow as this crystal's is often half the real one, or less."]}, "run_times": {"this_property": ["Our DFT code, r²SCAN single point with Bader charges (6 atoms, 396 k-points): 19 s on 4 vCPUs (AMD EPYC)."]}}